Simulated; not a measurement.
{"formula": "CuFeO(PO4)", "space_group": "Pnma", "property": "dielectric response", "method": {"name": "r²SCAN+U (U = 2.5 eV on Fe) finite displacements for the vibrations and the Born charges, by forces and Berry phases, and HSE06 perturbation theory for the electronic permittivity, at 0 K, in its magnetic order and averaged over that order's domains", "program": "dft", "known_error": "In our tests of this method on magnetic insulators in which HSE06 gave a value, most of them with a U, the electronic permittivity was typically 5% from the measured one (12 crystals, whose mean errors reached 10%), and the static one typically 7% (15, many measured at room temperature, whose mean errors reached 21%)."}, "notes": ["Perturbation theory here doesn't take r²SCAN with spin, so the electronic permittivity is HSE06's, on the same structure.", "The indices and the reflectance, at normal incidence, hold well below the gap and above the vibrations, and the polarisability is by Clausius and Mossotti's relation. A single permittivity is a mean over directions, and the single index and the reflectance follow from the mean electronic permittivity. The principal indices are listed lowest first, and the birefringence is their spread.", "Tensors have x along a and y in the plane of a and b, and a Born tensor is that of the atom at its site's listed position, with a row for each direction of the field. An element's sites are numbered in the structure's order.", "The listed frequencies are harmonic, at Γ and transverse, with each degenerate set given once. Stability away from Γ wasn't calculated.", "The remaining notes are on the crystal's structure and ground state.", "r²SCAN+U can choose the wrong magnetic order, or give one to a crystal that really has none."], "caution": "Some of these results are doubtful; see the notes after them.", "structure": {"cell": {"a": 7.584, "b": 6.407, "c": 7.144}, "sites": [["Cu", "4a", 0, 0, 0], ["Fe", "4c", 0.1757, 0.25, 0.287], ["P", "4c", 0.3921, 0.25, 0.8691], ["O", "4c", 0.0687, 0.25, 0.5313], ["O", "4c", 0.2364, 0.25, 0.0042], ["O", "4c", 0.4152, 0.25, 0.3699], ["O", "8d", 0.1236, 0.5564, 0.2399]], "relaxed_in": "r²SCAN+U (U = 2.5 eV on Fe)", "starting_structure": "a measured one from the Crystallography Open Database"}, "values": {"static_permittivity": 10.7, "electronic_permittivity": 3.93, "ionic_permittivity": 6.75, "refractive_index": 1.98, "principal_refractive_indices": [1.944, 1.958, 2.042], "birefringence": 0.098, "reflectance_below_the_gap": 0.108, "electronic_polarisability_Å3_per_formula_unit": 10.2, "static_permittivity_tensor": [[13.5, 0, 0], [0, 9.67, 0], [0, 0, 8.91]], "electronic_permittivity_tensor": [[4.17, 0, 0], [0, 3.78, 0], [0, 0, 3.84]], "born_charges_e": [{"site": "Cu", "mean": 2.0, "tensor": [[1.68, -0.09, 0.24], [-0.23, 2.13, 0.35], [0.34, 0.22, 2.2]]}, {"site": "Fe", "mean": 3.9, "tensor": [[4.55, 0, -0.08], [0, 3.35, 0], [0.38, 0, 3.8]]}, {"site": "P", "mean": 4.29, "tensor": [[4.13, 0, 0.13], [0, 4.45, 0], [0.47, 0, 4.3]]}, {"site": "O1", "mean": -1.97, "tensor": [[-2.5, 0, 1.28], [0, -1.15, 0], [1.14, 0, -2.27]]}, {"site": "O2", "mean": -2.11, "tensor": [[-2.41, 0, 0.88], [0, -1.38, 0], [0.87, 0, -2.55]]}, {"site": "O3", "mean": -2.09, "tensor": [[-3.1, 0, -0.29], [0, -1.74, 0], [-0.35, 0, -1.44]]}, {"site": "O4", "mean": -2.01, "tensor": [[-1.17, 0.27, -0.15], [0.25, -2.83, -0.71], [-0.14, -0.78, -2.02]]}], "infrared_active_frequencies_cm-1": [114, 126, 141, 152, 160, 168, 174, 186, 190, 196, 207, 235, 259, 280, 303, 305, 322, 332, 336, 342, 376, 395, 422, 471, 475, 491, 556, 566, 569, 577, 592, 619, 622, 967, 984, 986, 1037, 1073, 1100, 1127], "permittivity_that_each_adds": [0.08, 0.04, 0.02, 0.59, 0.0, 0.04, 0.39, 0.0, 0.24, 0.02, 1.08, 0.11, 0.04, 0.3, 0.0, 0.16, 0.0, 0.08, 0.47, 0.99, 0.07, 0.18, 0.06, 0.36, 0.0, 0.23, 0.13, 0.07, 0.06, 0.08, 0.01, 0.04, 0.04, 0.28, 0.09, 0.01, 0.15, 0.14, 0.05, 0.04], "other_optical_frequencies_cm-1": [90, 94, 110, 127, 141, 147, 150, 163, 173, 176, 195, 196, 198, 211, 214, 238, 244, 249, 271, 286, 292, 325, 346, 349, 362, 362, 365, 380, 396, 424, 444, 460, 466, 478, 493, 532, 562, 569, 573, 575, 582, 590, 616, 627, 965, 972, 978, 979, 989, 1036, 1067, 1079, 1108], "highest_polar_longitudinal_frequency_cm-1": 1177}, "ground_state": {"method": "r²SCAN+U", "program": "dft", "energy_above_hull_meV_per_atom": 0, "magnetic_order": "antiferromagnetic"}, "notes_on_the_results": {"notes": ["Of the 6.75 that the ions add to the mean permittivity, 1.08 comes from the vibration at 207 cm⁻¹ (kinetic energy 59% Fe, 19% Cu and 17% O), 0.99 from that at 342 cm⁻¹ (38% Fe, 37% O, 14% Cu and 12% P) and 0.59 from that at 152 cm⁻¹ (60% Cu and 29% O). The polar vibrations' mean frequency, weighted by what each adds and taken over inverse squares, is 253 cm⁻¹. That leaves out those under 126 cm⁻¹, which together add only 0.08.", "The lowest optical vibration's kinetic energy is 37% Cu, 34% O and 23% Fe, and the highest one's 63% O and 37% P.", "Where the gap without exact exchange is narrow or closed, as it is here, HSE06's electronic permittivity can be far off.", "The structure's symmetry forbids piezoelectricity.", "For comparison, the crystal was relaxed again and calculated wholly in PBEsol, with a U of 7 eV on Cu and 3.5 eV on Fe. Its volume there is 0.1% larger. Its gap on the k-mesh is then 1.79 eV. That gives a mean electronic permittivity of 5.10 and a static one of 12.4, with the lowest vibration at 88 cm⁻¹. That relaxation, and any run in PBEsol with phonons or Berry phases, count in this record's times, but not in its values.", "The remaining notes are on the crystal's structure and ground state.", "In its magnetic order, a distortion shifts atoms by up to 0.02 Å, which is averaged out in the structure that is given.", "The crystal has moments on Cu, which has no U, and in our tests on such compounds the gap in r²SCAN+U was typically a third of HSE06's."]}, "run_times": {"this_property": ["r²SCAN+U finite-difference Γ-point phonons with their ground state (64 atoms, 24 k-points, spin-polarised): 65 min on 16 vCPUs (AMD EPYC).", "r²SCAN+U single point with Berry-phase polarisation, 97 runs (64 atoms, 48 k-points, spin-polarised): 70 s to 2.6 min each on 16 vCPUs, summing to 3.2 h.", "HSE06 single point (64 atoms, 8 k-points, spin-polarised): 2.3 min on 16 vCPUs (AMD EPYC).", "HSE06 DFPT permittivity and Born charges with their ground state (64 atoms, 8 k-points, further k-points of its own for the field's response, spin-polarised): 30 min on 32 vCPUs (AMD EPYC).", "PBEsol+U single point, 3 runs (64 atoms, spin-polarised): from 19 s (18 k-points) to 75 s (60 k-points) on 16 vCPUs (AMD EPYC), summing to 2.0 min.", "PBEsol+U search for the lowest filling of the orbitals (64 atoms, 4 k-points, spin-polarised, light settings): 59 s on 4 vCPUs (AMD EPYC).", "PBEsol+U relaxation (64 atoms, 18 k-points, spin-polarised, 7 steps): 51 s on 16 vCPUs (AMD EPYC).", "PBEsol+U single point with band energies, 2 runs (64 atoms, 60 k-points, spin-polarised): 1.9 min (bands at 43 k-points) and 2.3 min (bands at 38 k-points) on 16 vCPUs (AMD EPYC).", "PBEsol+U DFPT Γ-point phonons, permittivity and Born charges with their ground state (64 atoms, 24 k-points, further k-points of its own for the field's response, spin-polarised): 52 min on 16 vCPUs (AMD EPYC).", "Together these used 102 vCPU-hours."]}}